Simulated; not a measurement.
{"subject": "Segregation of Cl in place of Si to the coincidence interface of Si-terminated NiSi2(111) with Si-terminated 3C-SiC(111)", "series": ["Guests in place of Si at the coincidence interface of Si-terminated NiSi2(111) with Si-terminated 3C-SiC(111), in which the guest changes", "Cl in place of Si at the interfaces of NiSi2 (fluorite), in which the other material or the faces that meet changes"], "method": "Plane-wave PAW r²SCAN, at a cutoff of 480 eV, with no spin–orbit coupling, zero-point energy or entropy. The periodic cell has 212 sites and one guest for every 1.13 nm² of the interface, 11.4 Å from its images. Its size is fixed, and its second interface, whose atoms are held, is 12.8 Å away across the NiSi2. The learned potential PET-MAD proposed forms at the interface from 59 starts. r²SCAN relaxed 4 of those forms, mostly the likeliest to be lowest. The perfect crystal, in a cell of 96 sites, was searched likewise. Throughout, the perfect crystal included, the guest replaces one Si atom. It may prefer another sort of site, which isn't compared here. A guest beside a vacancy wasn't tried, and a large one may lie lower there. Nor was it tried on the sites of the SiC or inside that, where it may lie lower. Relaxations ran to 0.015 eV/Å, looser than the program's default, on 4 k-points with a Gaussian smearing of 0.25 eV. Each energy is a single point on 24 k-points, at a smearing of 0.15 eV, with a search for lower electronic states, extrapolated to no smearing. In those the program solves a few k-points and interpolates to the rest, which isn't its default, and the search's trials take a coarser mesh. The other cells' meshes are about as dense. The other methods are such single points on r²SCAN's lowest structures, scaled to their own volume of NiSi2: PBEsol (390 eV, lengths × 1.0007) and RPBE (390 eV, lengths × 1.0174). Neighbours are an element's atoms up to 1.25 times as far as its nearest. A segregation energy is a form's energy less that of the guest's lowest form in the perfect crystal, so a negative one means that the interface binds it. Whether the guest would dissolve or precipitate isn't tested.", "known_errors": "In our tests on 6 cases at interfaces, twice the area moved the lowest segregation energy by 0.04 eV on average (8% of the mean size, and at most 0.11 eV), and the change in the work of separation by 0.07 eV on average (8% of the mean size, and at most 0.18 eV). Harder searches on other potentials found a form over 0.05 eV lower, in the bulk or at the interface, in none of 20 random cases, and on the faces in 4 of 20. None of those tests had a compound wire or SiO2. ", "lab_check": "Too few measurements could be compared to pass or fail our segregation energies at interfaces. Against the only one, a loosely measured enthalpy at Al's interface with Al₂O₃, r²SCAN bound the guest too weakly, by 57% of the measured size.", "clean_interface": {"method": "r²SCAN", "surface_cells_of_wire_and_partner": [9, 13], "angle_between_their_shortest_lattice_vectors_deg": 13.9, "wire_strain_percent": 0, "partner_principal_strains_percent": [2.9, 2.9], "wire_thickness_A": 12.8, "partner_thickness_A": 10.1, "wire_atoms_in_a_full_layer": 27, "wire_atoms_added_at_the_interface": 0, "wires_outer_layers": [{"atoms": 27, "spacing_from_the_partners_first_layer_A": 2.88}], "pairs_across_the_interface": {"Ni-C": {"shortest_A": 3.58}, "Ni-Si": {"shortest_A": 2.62, "within_2.82_A": {"pairs_per_nm2": 2.7, "mean_A": 2.62}}, "Si-C": {"shortest_A": 3.05}, "Si-Si": {"shortest_A": 2.33, "within_2.66_A": {"pairs_per_nm2": 8.8, "mean_A": 2.41}}}, "a_layer_of_the_wire": "It has 3 planes, over which its values are means. The outermost plane is 2.20 Å from the partner's first layer.", "work_of_separation_J_m2": 2.63, "work_of_adhesion_against_a_perfect_face_J_m2": 2.63, "work_of_parting_one_layer_within_the_wire_J_m2": 2.3, "found_by": "learned potentials' searches over translations and the number of the wire's formula units, with the lowest forms relaxed in r²SCAN. The orientation and termination were chosen, and the interface was kept sharp."}, "in_the_perfect_crystal": [{"form": "in place of Si", "r²SCAN": {"site_without_the_guest": {"neighbours": "4 Ni at a mean 2.33 Å and 6 Si at a mean 2.69 Å", "Voronoi_volume_A3": 14.0}, "guest_off_that_site_A": 0.71, "guest_to_neighbours_A": {"Ni": [2.32, 2.32, 2.32], "Si": [2.54, 2.54, 2.54, 3.15, 3.15, 3.15]}, "guest_Voronoi_volume_A3": 15.5, "largest_move_of_the_host_A": 0.18, "guest_Bader_charge_e": -0.62, "guest_Hirshfeld_moment_muB": 0.0}, "PBEsol": {"guest_Hirshfeld_moment_muB": 0.0}, "RPBE": {"guest_Hirshfeld_moment_muB": 0.0}}], "at_the_interface": [{"form": "in place of Si, 0.6 Å from the plane", "such_places_per_nm2": 2.65, "r²SCAN": {"site_without_the_guest": {"neighbours": "3 Ni at a mean 2.30 Å, 6 Si at a mean 2.71 Å and 3 C at a mean 3.29 Å", "Voronoi_volume_A3": 14.3}, "guest_off_that_site_A": 0.79, "guest_to_neighbours_A": {"Si": [2.11], "Ni": [2.26, 2.42], "C": [2.84, 2.93, 3.47]}, "guest_Voronoi_volume_A3": 16.7, "largest_move_of_the_host_A": 0.55, "guest_Bader_charge_e": -0.8, "guest_Hirshfeld_moment_muB": 0.0, "segregation_energy_eV": -1.93}, "PBEsol": {"guest_Hirshfeld_moment_muB": 0.0}, "RPBE": {"guest_Hirshfeld_moment_muB": 0.0}}, {"form": "in place of Si, 0.6 Å from the plane", "such_places_per_nm2": 2.65, "r²SCAN": {"site_without_the_guest": {"neighbours": "3 Ni at a mean 2.36 Å, 4 Si at a mean 2.49 Å and 3 C at a mean 3.50 Å", "Voronoi_volume_A3": 14.9}, "guest_off_that_site_A": 0.72, "guest_to_neighbours_A": {"Si": [2.06], "Ni": [2.17], "C": [2.72, 3.11, 3.28]}, "guest_Voronoi_volume_A3": 17.1, "largest_move_of_the_host_A": 0.3, "guest_Bader_charge_e": -0.8, "guest_Hirshfeld_moment_muB": 0.0, "segregation_energy_eV": -1.83}}, {"form": "in place of Si, 1.2 Å from the plane (the roomiest site)", "such_places_per_nm2": 2.65, "r²SCAN": {"site_without_the_guest": {"neighbours": "3 Ni at a mean 2.34 Å and 4 Si at a mean 2.56 Å", "Voronoi_volume_A3": 15.6}, "guest_off_that_site_A": 0.54, "guest_to_neighbours_A": {"Si": [2.08], "Ni": [2.41, 2.54, 2.85]}, "guest_Voronoi_volume_A3": 18.3, "largest_move_of_the_host_A": 0.5, "guest_Bader_charge_e": -0.79, "guest_Hirshfeld_moment_muB": 0.0, "segregation_energy_eV": -1.78}}, {"form": "in place of Si, 1.9 Å from the plane (the tightest site)", "such_places_per_nm2": 0.88, "r²SCAN": {"site_without_the_guest": {"neighbours": "4 Ni at a mean 2.28 Å and 6 Si at a mean 2.65 Å", "Voronoi_volume_A3": 13.2}, "guest_off_that_site_A": 0.8, "guest_to_neighbours_A": {"Ni": [2.2, 2.2, 2.2], "Si": [2.49, 2.49, 2.49]}, "guest_Voronoi_volume_A3": 14.8, "largest_move_of_the_host_A": 0.27, "guest_Bader_charge_e": -0.65, "guest_Hirshfeld_moment_muB": 0.0, "segregation_energy_eV": 1.1}}], "lowest_form": {"segregation_energy_eV": {"r²SCAN": -1.93, "PBEsol": -1.5, "RPBE": -1.68}, "agreement": "The methods agree on the sign. In r²SCAN, PBEsol and RPBE the interface binds the guest. They span 0.43 eV, or 22% of the largest."}, "cohesion": {"method": "The cell is parted between its two materials by 13 Å of vacuum, with a dipole correction, and relaxed. The change in the work of separation is the guest's energy on the faces less that in its lowest form at the interface (Rice and Wang's measure), so a positive one strengthens it and a negative one embrittles it. This is ideal brittle parting, with no plasticity, and it matters only as far as the guest gathers there. r²SCAN relaxed 4 of the potential's forms on the faces. The two materials stay joined at the cell's second interface.", "lab_check": "This sort missed its lab check, of the sign of a guest's effect on adhesion. With the guest in the lowest form that counted on either face, r²SCAN (in some cases r²SCAN+rVV10) had the right sign in 12 of 13 cases where it lowers a measured adhesion, and in 6 of 11 where it raises one (3 of 11 before we found values on oxides' faces unsound, and stopped counting them). With the guest kept on the wire's face those were 9 of 13 and 9 of 11. Most of the measurements are loose, and a bare face can be far more reactive than a real one.", "doubts": ["Some of these results are doubtful; see the notes after them."], "with_the_guest_on_the_face_of_the_wire": {"form": "in place of Si, 0.9 Å beyond the outermost plane of the face of NiSi2", "r²SCAN": {"site_without_the_guest": {"neighbours": "3 Ni at a mean 2.31 Å and 3 Si at a mean 2.60 Å"}, "guest_off_that_site_A": 1.1, "guest_to_neighbours_A": {"Ni": [2.43, 2.48], "Si": [2.93, 3.41, 3.44, 3.45, 3.47]}, "largest_move_of_the_host_A": 0.13, "guest_Bader_charge_e": -0.55, "guest_Hirshfeld_moment_muB": 0.0, "change_in_work_function_eV": 0.29, "segregation_energy_eV": -3.1}, "PBEsol": {"guest_Hirshfeld_moment_muB": 0.0}, "RPBE": {"guest_Hirshfeld_moment_muB": 0.0}, "change_in_work_of_separation_eV_per_guest": {"r²SCAN": -1.18, "PBEsol": -1.2, "RPBE": -1.22}, "at_this_coverage": {"r²SCAN": {"J_m2": -0.17, "percent_of_the_clean_work": -6.4}}, "agreement": "The methods agree on the sign. In r²SCAN, PBEsol and RPBE it lowers the work of this parting, which isn't the easiest. They span 0.04 eV, or 3% of the largest."}, "with_the_guest_on_the_face_of_the_other_material": {"form": "2.1 Å beyond the outermost plane of the face of SiC, with one Si site left empty on the other face", "r²SCAN": {"site_without_the_guest": {"neighbours": "3 Ni at a mean 2.31 Å and 3 Si at a mean 2.60 Å"}, "guest_to_neighbours_A": {"Si": [2.07]}, "largest_move_of_the_host_A": 0.09, "guest_Bader_charge_e": -0.8, "guest_Hirshfeld_moment_muB": 0.07, "change_in_work_function_eV": 0.09, "segregation_energy_eV": -5.28}, "PBEsol": {"guest_Hirshfeld_moment_muB": 0.08}, "RPBE": {"guest_Hirshfeld_moment_muB": 0.07}, "change_in_work_of_separation_eV_per_guest": {"r²SCAN": -3.35}, "at_this_coverage": {"r²SCAN": {"J_m2": -0.47, "percent_of_the_clean_work": -18.1}}}, "notes_on_the_results": {"doubts": ["In r²SCAN, PBEsol and RPBE, on the faces, the cell without the guest is magnetic, and the guest can change its moments.", "The clean NiSi2 parts more easily within itself, so this isn't where the joint would break, and its own atoms may also gain by staying on the other face."]}}, "structure": {"about": "The lowest form at the interface, relaxed in r²SCAN, in Å, from the guest outwards. The interface is normal to z.", "cell": [[11.424, 0.0, 0.0], [-5.712, 9.894, 0.0], [0.0, 0.0, 22.908]], "atoms": "Cl 0.00 0.00 0.00; Si -0.65 0.12 2.00; Ni -1.24 1.31 -1.36; Ni 0.63 -1.89 -1.37; Si -1.31 -0.86 -2.22; C 0.62 1.45 2.37; C -0.24 -1.69 2.39; Si 2.40 0.95 1.60; Ni 2.67 1.43 -1.10; Si 1.54 -2.22 1.75; Si 0.78 2.44 -2.01; Si -3.24 0.11 -0.54; Si 2.63 -0.75 -1.88; Si -1.29 -2.99 -0.62; C -2.41 0.63 2.42; Si -0.79 3.53 -0.48; Si 0.04 3.21 1.77; C 2.80 -0.86 2.28; Si -1.57 -2.94 1.74; Si 2.54 -2.79 -0.40; Si -2.98 2.52 -0.47; Ni -3.17 -1.92 -1.51; Si -1.17 1.40 -3.59; Si 0.73 -1.82 -3.58; Si -3.73 -0.60 1.74; Si -2.93 2.40 1.85; Si 0.62 1.43 4.26; Si 0.91 -4.06 -1.92; Si 2.69 1.42 -3.44; Si -0.27 -1.68 4.29; Si 4.57 0.52 -0.37; Si 2.77 3.69 -0.56; C -3.33 -2.40 2.33; Ni -1.18 -0.83 -4.50; C -1.68 3.70 2.44; C 3.66 2.16 2.37; Ni 0.88 4.68 -1.45; C 1.04 -0.37 4.85; Ni 4.58 -1.74 -0.93; Si -2.46 0.63 4.30; C 1.84 -4.00 2.39; Si 4.55 -1.42 1.59; Ni 2.70 -0.77 -4.23; Ni 0.82 2.49 -4.36; Si 0.76 0.30 -5.02; Si 2.79 -0.87 4.20; Si -3.05 -1.91 -3.72; C 1.41 4.46 2.34; Si 3.17 3.91 1.76; C -1.15 1.92 4.85; Ni -4.97 1.58 -1.18; C -2.03 -1.15 4.87; C -1.20 -4.73 2.35; Si -5.04 -0.67 -1.94; Si -3.00 -4.10 -2.08; Ni -2.78 4.87 -0.88; C 1.91 2.69 4.87; Si -1.65 3.70 4.29; Si -3.36 -2.41 4.24; Ni 0.84 -4.04 -4.26; Si 4.56 -1.84 -3.35; Ni -3.01 2.56 -4.45; Si 3.55 -4.49 1.68; C 0.13 -3.45 4.89; Si -3.07 0.33 -5.13; Si 0.82 4.68 -3.65; C -5.52 -0.20 2.33; C -4.72 2.82 2.40; Si 3.66 2.15 4.26; Si -1.11 -3.02 -5.17; Si 1.87 -3.96 4.26; Si -4.87 1.49 -3.49; C 4.91 -3.20 2.29; Si 1.43 4.46 4.25; Si -4.98 3.89 -0.48; Si -1.08 3.64 -5.08; C 4.11 0.36 4.85; C 3.18 -2.66 4.84; Si 2.74 -3.00 -4.96; Si 4.70 -4.00 -1.87; Si -1.19 -4.72 4.26; Si -2.95 4.68 -3.36; Si -6.04 1.54 1.75; C -4.25 1.09 4.84; Ni -4.98 -0.78 -4.28; Ni -3.01 -4.11 -4.43; Si 4.60 0.35 -4.99; Si 2.71 3.60 -5.16; Si 1.03 -0.35 6.76; Si -1.16 -0.85 -6.75; Si -4.72 2.87 4.28; Si -5.56 -0.17 4.23; C -2.95 -4.19 4.86; Si -1.16 1.93 6.72; Si -5.16 4.58 1.79; Si 2.72 -0.81 -6.54; Si 0.84 2.47 -6.66; Si -2.04 -1.13 6.77; Si 4.93 -3.18 4.22; Si 6.54 -3.07 -0.55; C -3.42 4.18 4.85; Ni 0.79 0.25 -7.30; C -0.73 0.18 7.35; Ni 4.65 -4.02 -4.23; Si 1.89 2.68 6.77; Si -6.88 2.56 -1.95; Si 0.12 -3.43 6.78; Si -3.00 2.49 -6.74; C 2.36 0.91 7.38; C 1.42 -2.13 7.39; Si 0.82 -4.10 -6.61; Si 6.71 -3.64 1.74; Si 4.10 0.36 6.76; Si 3.18 -2.66 6.75; Si -4.92 3.65 -5.09; Si -4.25 1.10 6.71; C 0.13 3.22 7.36; Ni -3.07 0.22 -7.48; C -1.62 -2.92 7.38; C -2.95 2.41 7.18; C 6.28 -1.93 4.84; Ni -1.13 -3.06 -7.50; Si 0.86 -1.96 -8.01; Si -4.93 -0.83 -6.62; C -3.80 -0.66 7.36; Si -1.11 1.34 -8.14; Ni -1.00 3.58 -7.45; Ni 2.76 -3.03 -7.26; Ni -6.80 4.78 -1.47; Si -2.99 -4.13 -6.73; Ni -6.85 2.52 -4.31; Si -2.95 -4.18 6.76; Si 2.69 1.35 -8.02; Si -3.42 4.19 6.72; Ni 4.62 0.32 -7.28; Ni 2.76 3.61 -7.50; C 4.52 -1.42 7.38; C 5.39 -4.93 4.87; C -6.46 3.40 4.88; Si 6.52 -2.99 -5.13; C 3.20 3.94 7.38; Si 4.66 -4.13 -6.59; Si -6.82 4.73 -3.67; Si -3.01 -1.94 -8.39; Si -0.78 0.27 9.25; C 3.59 -4.44 7.34; Si 6.28 -1.91 6.75; Si 4.63 -1.88 -8.00; C -5.99 1.61 7.35; Si -4.93 1.43 -8.14; Si 0.85 4.64 -8.40; Si 1.37 -2.10 9.30; Si 2.39 0.94 9.30; Ni -4.93 3.66 -7.46; Si 0.81 0.11 -9.64; Si -2.95 2.42 9.01; Si 0.08 3.25 9.27; Si -6.79 2.52 -6.64; Si -2.94 4.68 -8.13; Si -1.63 -2.87 9.27; Si 5.38 -4.92 6.76; Si -6.46 3.40 6.77; C -0.40 -1.51 9.85; C 0.63 1.52 9.85; Si -3.76 -0.62 9.27; C -2.54 0.77 9.74; C -5.18 4.68 7.37; C 2.76 -0.87 9.88; Si -1.08 -3.05 -9.84; Si -3.15 0.22 -9.91; Ni 6.56 -3.07 -7.48; Si 4.51 -1.46 9.30; Ni 0.95 -2.07 -10.20; Ni -1.14 1.09 -10.36; Si -0.95 3.36 -9.91; Si 2.88 -3.05 -9.64; C -1.73 3.61 9.74; Si 3.22 3.93 9.27; Ni 2.63 1.28 -10.20; C 6.71 -3.67 7.37; Si 4.58 0.32 -9.64; C 1.75 -3.92 9.85; C -3.37 -2.45 9.92; C 3.79 2.18 9.85; Si 2.79 3.54 -9.84; Si 3.53 -4.51 9.25; C 1.47 4.50 9.92; C -1.26 -4.67 9.92; Si -5.90 1.61 9.25; C -4.60 2.89 9.74; C -5.53 -0.23 9.85; Si -0.85 -1.08 -11.24; Ni 4.69 -1.84 -10.20; Ni -3.09 -1.99 -10.82; Si 0.75 2.03 -11.23; C 4.89 -3.29 9.85; Si 2.76 -0.87 -11.12; Si -5.19 4.64 9.27; Si -4.76 3.69 -9.91; Ni -5.01 1.51 -10.36; Ni -2.71 4.66 -10.36; Ni 0.94 4.51 -10.82; Si -6.78 4.68 -8.41; Si 6.68 -3.68 9.27; Si 1.24 -4.06 -11.23; Si -2.95 2.42 11.41; Si 6.56 -3.11 -9.84; Si -5.15 -0.59 -11.23; Si -2.95 -4.17 -11.45; Si 4.74 -3.89 -11.24; Si -7.04 2.35 -11.24; Ni -6.71 4.75 -10.82"}, "run_times": ["relaxations with the learned potential PET-MAD, which propose the guest's sites, 3 runs (96 to 212 atoms): 62 to 774 s each on 16 vCPUs (AMD EPYC, Intel Xeon).", "r²SCAN relaxation, 10 runs (96 to 212 atoms): 52 to 1,413 s each on 8 vCPUs (AMD EPYC, Intel Xeon).", "r²SCAN single point, with a search for lower electronic states, in the DFT code, 2 runs (96 atoms): 336 to 416 s each on 8 vCPUs (AMD EPYC).", "PBEsol stresses of the perfect crystal, for its lattice, in the DFT code (3 atoms): 6 s on 16 vCPUs (AMD EPYC).", "PBEsol single point, with a search for lower electronic states, in the DFT code, 2 runs (96 atoms): 213 to 225 s each on 8 vCPUs (AMD EPYC, Intel Xeon).", "RPBE stresses of the perfect crystal, for its lattice, in the DFT code (3 atoms): 6 s on 16 vCPUs (AMD EPYC).", "RPBE single point, with a search for lower electronic states, in the DFT code, 2 runs (96 atoms): 188 to 258 s each on 8 vCPUs (AMD EPYC).", "r²SCAN single point, with a search for lower electronic states, in the DFT code, 5 runs (212 atoms): 731 to 1,195 s each on 16 vCPUs (AMD EPYC, Intel Xeon).", "PBEsol single point, with a search for lower electronic states, in the DFT code, 2 runs (212 atoms): 421 to 439 s each on 16 vCPUs (AMD EPYC).", "RPBE single point, with a search for lower electronic states, in the DFT code, 2 runs (212 atoms): 365 to 1,228 s each on 16 vCPUs (Intel Xeon).", "r²SCAN relaxation, 5 runs (212 atoms): 575 to 1,598 s each on 16 vCPUs (AMD EPYC, Intel Xeon).", "r²SCAN relaxation, 3 runs (212 atoms): 22 to 38 s each on one H100.", "r²SCAN single point, with a search for lower electronic states, in the DFT code (212 atoms): 2,021 s on 32 vCPUs (AMD EPYC).", "r²SCAN relaxation (212 atoms): 23 s on one H200.", "r²SCAN single point, with a search for lower electronic states, in the DFT code (212 atoms): 43 s on one H200.", "r²SCAN single point, with a search for lower electronic states, in the DFT code, 4 runs (212 atoms): 37 to 78 s each on one H100.", "PBEsol single point, with a search for lower electronic states, in the DFT code, 2 runs (212 atoms): 24 to 66 s each on one H100.", "PBEsol single point, with a search for lower electronic states, in the DFT code (212 atoms): 25 s on one H200.", "RPBE single point, with a search for lower electronic states, in the DFT code, 2 runs (212 atoms): 26 to 89 s each on one H100.", "RPBE single point, with a search for lower electronic states, in the DFT code (212 atoms): 26 s on one H200."]}